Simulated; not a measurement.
{"formula": "UGa2", "space_group": "P6/mmm", "property": "Bader charges", "method": {"name": "r²SCAN, with Bader's analysis of the density", "program": "our DFT code", "known_error": "In our tests on over 100 crystals, our DFT code's and VASP's mean charges of an element differed by 0.01 e in the median, and by about 0.3 e at most, in perchlorates, where our DFT code's match a calculation with all the electrons."}, "notes": ["A Bader charge is not an oxidation state: in a salt it's usually smaller, and in an alloy it also counts how the atoms share the space.", "Our own script averages the atoms' charges, and gives any maximum of the density on a bond between two like atoms of a non-metal or metalloid to those atoms.", "Electrons between the atoms, as in an electride, count as an atom's unless the density has a maximum there.", "The values leave out spin–orbit coupling.", "The remaining notes are on the crystal's structure and ground state.", "A partly filled 5f shell has several states in r²SCAN, and a calculation can end in one that is up to 0.1 eV per atom above the lowest, with another gap and another ranking of the magnetic orders. In our tests, r²SCAN's volumes for metals with moments on uranium ran from 4% too small to 7% too large.", "DFT can miss strong correlation in the 5f bands of uranium, so the real states at the Fermi level may be quite different.", "r²SCAN can give a metal moments that are too large, or that the real one lacks, and can choose the wrong order."], "caution": "The crystal's structure or ground state is in some doubt; see the notes after the results.", "structure": {"cell": {"a": 4.241, "c": 4.1}, "sites": [["U", "1a", 0, 0, 0], ["Ga", "2d", "1/3", "2/3", 0.5]], "relaxed_in": "r²SCAN", "starting_structure": "a measured one from the Crystallography Open Database"}, "values": {"mean_charges_e": {"U": 1.37, "Ga": -0.69}, "mean_basin_volumes_Å3": {"U": 23.7, "Ga": 20.1}}, "ground_state": {"method": "r²SCAN", "program": "our DFT code", "energy_above_hull_meV_per_atom": 0, "magnetic_order": "antiferromagnetic"}, "notes_on_the_results": {"notes": ["The remaining notes are on the crystal's structure and ground state.", "The ground state's moments on uranium are the spins alone, without the orbital moments that spin–orbit coupling brings. The real moments on uranium, and their order, may be quite different, and in many such metals they vanish.", "In its magnetic order, a distortion strains the crystal by up to 0.9% and shifts atoms by up to 0.01 Å, which is averaged out in the structure that is given."]}, "run_times": {"this_property": ["Our DFT code, r²SCAN single point with Bader charges (12 atoms, 1,024 k-points, spin-polarised): 99 s on 16 vCPUs (AMD EPYC)."]}}